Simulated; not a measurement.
{"formula": "Ca2Ga", "space_group": "P-62m", "property": "optical response and colour of a metal", "method": {"name": "r²SCAN", "program": "our DFT code", "known_error": "In our tests on 21 metals, its reflectance near 633 nm missed the measured one by 4 percentage points in the median, but by 19 to 28 in copper, TiN and AuAl₂, and in an earlier test by 38 in VN."}, "notes": ["The spectrum is that of independent particles, without local fields or spin–orbit coupling. The free electrons' damping isn't calculated, but taken as 0.1 eV. The transitions between bands are smeared by 0.1 eV, and their lifetimes, which would smooth peaks and dips, are left out.", "A reflectance is a flat surface's at normal incidence, and the colour is that of its mirror reflection in daylight. They and ε are means over polarisations. The film is free-standing and has that mean ε, and the sunlight is AM1.5G. The sphere is far smaller than the wavelength, and a value for a range is a mean over photon energy. The dip is the lowest clear local minimum from 390 to 750 nm, and its place is only rough.", "The lowest plasmon is taken as the first energy at which ε₁ rises through zero with an ε₂ under 2, or under 5 if that zero is sharp. The strongest peak of energy loss can lie far higher."], "caution": "Some of these results are doubtful; see the notes after them.", "structure": {"cell": {"a": 8.633, "c": 4.16}, "sites": [["Ca", "3f", 0.4046, 0, 0], ["Ca", "3g", 0.7414, 0, 0.5], ["Ga", "1a", 0, 0, 0], ["Ga", "2d", "1/3", "2/3", 0.5]], "relaxed_in": "r²SCAN", "starting_structure": "a guess, made by putting other elements into another crystal's structure, and relaxing or resizing it with learned potentials"}, "values": {"unscreened_plasma_energy_of_free_electrons_eV": 2.61, "least_unscreened_plasma_energy_over_polarisations_eV": 1.07, "polarisation_of_plasmon_and_onset": "along c", "lowest_plasmon_eV": 3.77, "interband_onset_eV": null, "width_of_clear_window_above_plasmon_eV": 0.0, "reflectance_percent": {"450 nm": 44, "550 nm": 67, "633 nm": 72, "650 nm": 72}, "permittivity_at_633_nm": {"ε1": -13, "ε2": 11}, "dip_in_reflectance": {"wavelength_nm": 440, "reflectance_percent": 43}, "interband_ε2": {"0.5 eV": 23, "0.75 eV": 24, "1 eV": 34, "1.25 eV": 35, "1.5 eV": 27, "2 eV": 10, "3 eV": 6.6, "5 eV": 4.8}, "plasmonic_quality_−ε1/ε2_at_633_nm": 1.1, "colour_CIELAB": {"L*": 85, "a*": -1, "b*": 18, "C*": 18}, "sunlight_absorbed_by_an_opaque_piece_percent": 38, "daylight_through_a_10_nm_film_percent": 45, "width_of_hyperbolic_range_eV": 0.22, "absorption_of_a_small_sphere_in_water_um2_per_um3": {"400 to 700 nm": 36, "700 to 1350 nm": 4.7}, "mean_interband_ε2_from_800_to_2500_nm": 29}, "ground_state": {"method": "r²SCAN", "program": "our DFT code", "energy_above_hull_meV_per_atom": 47, "magnetic_order": "none"}, "repeats": [{"of": "a metal's optical spectrum", "report": ["Where the record gives no value, any figure that this repeat has for it isn't a value either.", "Optical spectrum by independent particles, in VASP with r²SCAN, on the structure that r²SCAN relaxed in our DFT code, without local fields or spin–orbit coupling. It takes from our DFT code what the highest bands add to ε₁. The free electrons' damping isn't calculated, but taken as 0.1 eV. VASP smears the transitions by 0.22 eV, against 0.1 in our DFT code, so more of the lowest ones' absorption can show at 0.5 eV.", "The free electrons' plasma energy is 2.63 eV (1.0 across c and 4.3 along c). The plasmon is given for light polarised along c, where the crystal conducts best. That polarisation's ε₁ first rises through zero at 3.81 eV, but with an ε₂ of 2.3 that is too damped to count as a plasmon. With such a loss a zero counts only if its width is under a fifth of its energy, and this one's width is 0.88 eV. The lowest zero that is sharp, or has little loss, is the plasmon at 11.13 eV.", "The transitions between bands give a mean ε₂ of 30 at 0.5 eV, 31 at 1 eV, 11 at 2 eV, 6.3 at 3 eV and 4.6 at 5 eV. Up to 8 eV, it has peaks of 33 at 1.2 eV and 4.6 at 4.9 eV. For light polarised along c, their ε₂ is already over 1 at 0.3 eV, the lowest energy that is looked at, so no onset is given. A clear window, in which it stays under 1 just above the plasmon, is looked for only where the plasmon lies under 5 eV.", "At 633 nm (1.96 eV) the mean ε is −12 + 13i, so that −ε₁/ε₂ is 0.92, and a flat surface reflects 69%, as a mean over polarisations. By axis it reflects 67% across c and 74% along c, a contrast of 7 points.", "It reflects 47% at 450 nm, 65% at 550 nm and 69% at 650 nm. In daylight that is a lightness L* of 84, with a* = 0 (red is positive and green negative) and b* = 16 (yellow is positive and blue negative), for a chroma of 16.", "An opaque piece absorbs 39% of sunlight (AM1.5G), and a free film 10 nm thick, with its ε averaged over directions, would pass 44% of daylight.", "A sphere of it in water, far smaller than the wavelength, has a cross-section for absorption, in μm² for each μm³, of 36 from 400 to 700 nm and 4.9 from 700 to 1350 nm, as means over photon energy. Between 0.5 and 5 eV its most prominent peak is at 3.52 eV, where it is 97 and ε is −1.7 + 2.6i for the polarisation that absorbs most. The sphere's plasmon needs ε₁ near −3.5 and a small ε₂.", "From 800 to 2500 nm the transitions between bands give a mean ε₂ of 30. Within that range their ε₂ is 30 at 0.5 eV, 27 at 0.75 eV, 31 at 1 eV, 33 at 1.25 eV and 28 at 1.5 eV.", "From 0.3 eV, the lowest energy that is looked at, to 1.32 eV, ε₁ is negative for one polarisation and positive for another, and that is the widest of several such stretches. But to count as hyperbolic it has to be larger in size than ε₂ in both, and no such range is 0.05 eV wide. Within that stretch it comes nearest at 0.60 eV, where ε is 28 + 28i across c and −50 + 33i along c.", "These values are from the mean of the spectra on several k-meshes, whose plasma energies are 2.5, 2.7 and 2.7 eV."]}], "notes_on_the_results": {"notes": ["The free electrons' plasma energy is 2.61 eV (1.1 across c and 4.3 along c). The plasmon is given for light polarised along c, where the crystal conducts best. That polarisation's ε₁ first rises through zero at 1.10 eV, but with an ε₂ of 17 that is too damped to count as a plasmon. The lowest zero that is sharp, or has little loss, is the plasmon at 3.77 eV. By axis, the lowest plasmons are: none under 8 eV (a zero at 3.95 eV is too damped) across c and 3.77 eV (a zero at 1.10 eV is too damped) along c.", "Up to 8 eV, the mean ε₂ of the transitions between bands has local peaks of 36 at 1.3 eV, 6.7 at 3.0 eV and 5.0 at 5.4 eV. For light polarised along c, the ε₂ of the transitions between bands is already over 1 at 0.3 eV, the lowest energy that is looked at, so no onset is given. It is over 1 at the plasmon, so no clear window, in which it would stay under 1, opens there.", "At 633 nm, depending on the polarisation, it reflects 69% across c and 77% along c, a contrast of 8 points.", "Between 0.5 and 5 eV, a small sphere of it in water absorbs with its most prominent peak at 3.52 eV, where its cross-section for each volume is 106 μm² per μm³ and ε is −2.1 + 2.5i for the polarisation that absorbs most. The sphere's plasmon needs ε₁ near −3.5 and a small ε₂.", "From 0.45 eV to 0.67 eV the crystal is hyperbolic: ε₁ is negative for one polarisation and positive for another, and in both larger in size than ε₂. The loss matters least at 0.52 eV, where ε is 28 + 19i across c and −75 + 43i along c. Its lower end is set by the positive ε₁, and just beyond it ε is 19 + 21i across c. Its upper end is set by the positive ε₁, and just beyond it ε is 29 + 29i across c.", "Its free electrons move almost only along one direction. Such a metal often opens a gap by a Peierls distortion, which needs a larger cell or less symmetry than the relaxation allows.", "The remaining notes are on the crystal's structure and ground state.", "Another structure of this formula, one built by analogy with a form of Ca₂In, in space group Pnma, lies 25 meV per atom below the crystal."]}, "run_times": {"this_property": ["Our DFT code, r²SCAN single point with independent-particle optics (9 atoms, 275 k-points, 154 bands, k·p interpolation between the k-points): 2.4 min on 4 vCPUs (Intel Xeon)."]}}